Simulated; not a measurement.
{"molecule": "SbMe3", "what": "The cross section and rate for the ionisation of trimethylantimony by electrons, with its polarisability, in the gas", "formula": "C3H9Sb", "ligands": {"Me": "methyl"}, "about": "Each species is calculated as one molecule in vacuum, in its lowest form found. Molecules are chosen to fill series, and some have never been made.", "series": ["The ions of MMe3, in the gas", "The ions of SbMe2X, in the gas", "The ions of SbX3, in the gas", "The ions of SbH₃₋ₙMeₙ, in the gas", "The ions of SbMeₙ, in the gas", "The ions of SbMe₃₋ₙ(NCO)ₙ, in the gas", "The ions of SbMe₃₋ₙ(NHMe)ₙ, in the gas", "The ions of SbMe₃₋ₙ(SMe)ₙ, in the gas"], "method": {"structure": "The lowest form found of the neutral, a singlet, from starts that the learned potential OrbMol-v2 proposed. It was relaxed in ωB97X-D3(BJ), in PySCF.", "cross_section": "The binary-encounter-Bethe (BEB) model of Kim and Rudd (Phys. Rev. A 50, 3954), a formula with no fitted constant, on the binding and kinetic energies of Hartree–Fock orbitals from PySCF 2.15.1. Those are in def2-TZVP. The level with the largest share (94%) of the orbital that ωB97X-D3(BJ)'s ion lacks is moved to ωB97M-V's vertical ionisation energy, as is any that lies above that, and the others keep Hartree–Fock's energies, which are often too deep. The rates depend strongly on those levels, so they're rougher than the peak. It's the total over all the ions that a collision gives, but leaves out excitation followed by autoionisation. Orbitals of like energies are listed together. Atoms beyond Ne have that basis uncontracted, and SBKJC core potentials, after Huo and Kim (Chem. Phys. Lett. 319, 576). Ionisation from those cores is left out.", "on_G₀W₀'s_levels": "The same sum, on ωB97X-D3(BJ)'s orbitals in that basis, with their binding energies from PySCF's G₀W₀ (density-fitted, by analytic continuation), and with no level moved. Each estimates a band of the photoelectron spectrum, without spin–orbit coupling, though beyond about 20 eV a real band often breaks up into satellites. Levels that DFT puts deeper than 40 eV only keep DFT's energies, and are marked so. A level's make-up is Löwdin's, in the free atoms' orbitals.", "dipole_and_polarisability": "ωB97M-V without its VV10 term, in PySCF, with all electrons in x2c-TZVPPall and diffuse functions. The polarisability is the electronic part alone, from the dipole in small static fields."}, "checks_against_measurements": ["On 13 measured peak cross sections of main-group molecules (etchants, CO2 and halides of Si, Ga, Ge and Sn), BEB on Hartree–Fock's levels is off by a mean of 1.54 Å² (20.6%), and it misses the limits that were set beforehand (20% in values, 50% in their differences, and 85% of those with the right sign). Its mean signed error is -9.8%, and its largest is 3.71 Å². Its differences between related molecules are 38% off, and 10 of the 11 that are clearly not zero have the right sign. On those 13, BEB on G₀W₀'s levels is off by 22.7%, and misses the limits too. On 7 more (alcohols, oxides of nitrogen and C2H2), which are too few to judge, the two are off by 12.5% and 20.6%, or 16.1% and 19.5% with a rough value for SiMe4.", "The rates, and the cross sections away from the peak, aren't checked.", "On 240 measured photoelectron bands up to 20 eV, of 50 small closed-shell molecules with no metal (matched in order), G₀W₀ is off by a mean of 0.24 eV (1.6%) and at most 1.0 eV, which passes the limit of 3% that was set beforehand. On 58 measured first bands of closed shells, many with heavy atoms, G₀W₀ is off by a mean of 0.15 eV (1.3%) and at most 0.5 eV, which passes the limit of 3% that was set beforehand. Radicals' aren't checked.", "On 16 measured polarisabilities (of hydrides, halides, three metallocenes and OsO4), ωB97M-V is off by a mean of 0.31 Å³ (3.6%), which passes the limit of 6% that was set beforehand, as do its trends. It had no case like this one, so this counts as unchecked."], "vertical_ionisation_energy_eV": {"ωB97M-V": 8.37, "PBE0-D3(BJ)": 8.3, "r²SCAN-D4": 8.27, "B2GP-PLYP-D3(BJ)": 8.34, "CCSD(T)": 8.4}, "Hartree–Fock_orbitals_[binding_eV,kinetic_eV,electrons]": [[8.6, 16.3, 2, "moved to the ionisation energy"], [11.1, 25.2, 4], [14.7, 26.2, 6], [15.2, 24.3, 4], [15.6, 23.1, 2], [17.9, 16.5, 2], [24.9, 33.0, 4], [26.2, 27.7, 2], [305.2, 436.0, 6]], "BEB_cross_section_Å²": {"10 eV": 0.489, "12 eV": 1.26, "15 eV": 2.67, "20 eV": 5.93, "30 eV": 10.3, "50 eV": 13.4, "70 eV": 13.7, "100 eV": 13.0, "200 eV": 9.88, "500 eV": 5.61, "1000 eV": 3.35}, "its_peak": {"eV": 66, "Å²": 13.8}, "BEB_rate_coefficient_for_Maxwellian_electrons_m³_per_s": {"kT = 2 eV": {"value": 6.5e-16, "with_the_methods'_highest_and_lowest_ionisation_energies": [6.4e-16, 6.8e-16]}, "kT = 3 eV": {"value": 4.2e-15, "with_the_methods'_highest_and_lowest_ionisation_energies": [4.1e-15, 4.3e-15]}, "kT = 5 eV": {"value": 2.3e-14, "with_the_methods'_highest_and_lowest_ionisation_energies": [2.3e-14, 2.3e-14]}, "kT = 10 eV": {"value": 1.1e-13, "with_the_methods'_highest_and_lowest_ionisation_energies": [1.1e-13, 1.1e-13]}}, "on_G₀W₀'s_levels": {"G₀W₀_levels_[binding_eV,kinetic_eV,electrons,make-up]": [[8.5, 17.6, 2, "56% Sb 5p"], [10.6, 26.0, 4, "66% C 2p, 22% Sb 5p"], [13.8, 26.7, 6, "59% C 2p, 38% H 1s"], [14.3, 24.5, 4, "59% C 2p, 35% H 1s"], [14.6, 23.2, 2, "58% C 2p, 35% H 1s"], [16.4, 17.5, 2, "42% Sb 5s, 42% C 2p"], [21.9, 33.9, 4, "53% C 2s, 40% H 1s"], [22.9, 27.2, 2, "47% C 2s, 32% H 1s"], [279.3, 435.5, 6, "99% C 1s", "DFT's"]], "BEB_cross_section_Å²": {"10 eV": 0.401, "12 eV": 1.3, "15 eV": 3.03, "20 eV": 6.71, "30 eV": 11.5, "50 eV": 14.7, "70 eV": 15.0, "100 eV": 14.1, "200 eV": 10.7, "500 eV": 6.03, "1000 eV": 3.59}, "its_peak": {"eV": 64, "Å²": 15.0}, "BEB_rate_coefficient_for_Maxwellian_electrons_m³_per_s": {"kT = 2 eV": 6.6e-16, "kT = 3 eV": 4.4e-15, "kT = 5 eV": 2.5e-14, "kT = 10 eV": 1.2e-13}, "agreement": "Its first level, at 8.54 eV, is 2% above ωB97M-V's vertical ionisation energy without its spin–orbit shift. Its peak is 9% above that on Hartree–Fock's levels, and its rate at kT = 3 eV is 7% above theirs."}, "in_ωB97M-V": {"dipole_moment_D": 0.58, "mean_polarisability_Å³": 12.7}, "atoms_in_ωB97X-D3(BJ)_Å": "Sb 0.000 0.000 0.000; C -1.304 -0.882 1.451; H -0.750 -1.102 2.376; H -1.730 -1.817 1.057; H -2.131 -0.195 1.682; C 0.848 1.419 1.361; H 0.116 2.208 1.588; H 1.736 1.889 0.911; H 1.141 0.920 2.297; C 1.559 -1.446 0.255; H 1.765 -1.597 1.325; H 1.260 -2.405 -0.192; H 2.477 -1.102 -0.242", "run_times": ["ωB97X-D3(BJ) relaxations of a neutral species, with its vibrations, and its single points in four functionals and with spin–orbit coupling, and its ions at that structure, its Hartree–Fock orbitals and its dipole in small fields, in PySCF (13 atoms): 299 s on 4 vCPUs (AMD EPYC).", "ωB97X-D3(BJ) single points of a neutral and its cation, with the neutral's Hartree–Fock orbitals and G0W0 levels, in PySCF (13 atoms): 38 s on 4 vCPUs (AMD EPYC)."]}